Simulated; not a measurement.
{"formula": "CuWO4", "space_group": "P2/c", "property": "phonon spectrum", "method": {"name": "harmonic phonons by finite displacements in r²SCAN", "program": "The DFT code for the forces and phonopy 4.13 for the interpolation, with our own scripts for the force constants and sums", "known_error": "In our tests of r²SCAN on magnetic insulators, mostly with a U, the highest optical frequency at Γ, without any longitudinal shift, was typically 1% from the measured one and at worst 35% (17 crystals), and the entropy, which lacks the spins' part, up to 22% too low (4)."}, "notes": ["The force constants are from frozen waves at 10 distinct wavevectors, on a superlattice that is at least 13 Å across.", "The LO–TO splitting is from Born charges and ε∞ found by perturbation theory with PBEsol+U, on the crystal as relaxed in PBEsol+U, with a U of 7 eV on Cu and 6.2 eV on W, so the longitudinal modes and the highest frequency are less sure than the rest.", "The optical frequencies at Γ are without the shift of the longitudinal modes.", "The sums over the modes are given whether or not the crystal survives to each temperature, and leave out anharmonicity, thermal expansion and the spins' part.", "An instability between the calculated wavevectors could be missed, as could a weak one to a uniform strain.", "The Debye temperature is that of a Debye spectrum with the same mean frequency, and can lie far from the usual one, which rests on the sound waves.", "The dispersion's lines are in the reciprocal axes of the conventional cell, and run from Γ up to the wave that doubles the primitive cell. A point with * is interpolated, which is least sure for the lowest branches, and can make a real mode imaginary. At ζ = 0 the longitudinal modes have their shift for that direction.", "Wavevectors q are in the reciprocal axes of the conventional cell.", "The values leave out spin–orbit coupling.", "The remaining notes are on the crystal's structure and ground state.", "r²SCAN can choose the wrong magnetic order, or give one to a crystal that really has none."], "caution": "The crystal's structure or ground state is in some doubt; see the notes after the results.", "values": {"has_imaginary_modes": false, "highest_frequency_cm-1": 935, "optical_frequencies_at_gamma_cm-1": [98, 122, 131, 132, 168, 170, 190, 230, 239, 239, 244, 269, 297, 306, 315, 333, 341, 363, 388, 428, 439, 452, 495, 513, 517, 555, 643, 673, 687, 769, 776, 884, 912], "highest_longitudinal_frequency_at_gamma_cm-1": 935, "frequencies_at_zone_boundary_cm-1": {"q = (0, 1/2, 0)": [55, 71, 96, 100, 138, 144, 147, 163, 208, 208, 210, 220, 252, 254, 270, 293, 296, 314, 320, 379, 386, 404, 414, 427, 430, 490, 524, 540, 560, 642, 698, 709, 772, 773, 916, 923], "q = (1/2, 0, 0)": [63, 84, 95, 111, 135, 143, 151, 167, 171, 204, 209, 211, 255, 278, 284, 305, 307, 311, 313, 314, 362, 398, 401, 424, 462, 475, 526, 549, 586, 636, 649, 680, 805, 876, 883, 891], "q = (0, 0, 1/2)": [79, 79, 93, 93, 128, 128, 159, 159, 197, 197, 207, 207, 243, 243, 278, 278, 327, 327, 352, 352, 388, 388, 402, 402, 477, 477, 540, 540, 660, 660, 683, 683, 782, 782, 898, 898], "q = (1/2, 0, 1/2)": [89, 89, 115, 115, 136, 136, 162, 162, 176, 176, 222, 222, 270, 270, 276, 276, 309, 309, 338, 338, 386, 386, 426, 426, 460, 460, 537, 537, 595, 595, 679, 679, 837, 837, 888, 888], "q = (1/2, 1/2, 0)": [90, 92, 95, 106, 124, 137, 144, 181, 196, 210, 214, 214, 259, 276, 281, 289, 291, 328, 337, 360, 373, 392, 407, 413, 447, 488, 509, 562, 603, 637, 661, 678, 796, 865, 880, 890], "q = (0, 1/2, 1/2)": [95, 95, 105, 105, 133, 133, 184, 184, 198, 198, 230, 230, 246, 246, 273, 273, 305, 305, 360, 360, 388, 388, 416, 416, 461, 461, 530, 530, 618, 618, 696, 696, 776, 776, 912, 912], "q = (1/2, 1/2, 1/2)": [96, 96, 105, 105, 134, 134, 146, 146, 195, 195, 222, 222, 276, 276, 294, 294, 328, 328, 341, 341, 378, 378, 410, 410, 481, 481, 527, 527, 580, 580, 694, 694, 830, 830, 882, 882]}, "dispersion_cm-1": {"(ζ, 0, 0)": {"ζ = 0": [0, 0, 0, 98, 131, 132, 133, 170, 170, 190, 230, 239, 244, 250, 296, 299, 306, 315, 333, 341, 363, 388, 428, 439, 476, 495, 517, 534, 555, 643, 673, 687, 776, 883, 884, 912], "ζ = 1/4*": [35, 48, 93, 103, 118, 135, 140, 170, 173, 190, 223, 232, 241, 273, 295, 298, 306, 315, 322, 339, 343, 400, 423, 427, 475, 475, 523, 552, 557, 647, 669, 672, 791, 879, 879, 905], "ζ = 1/2": [63, 84, 95, 111, 135, 143, 151, 167, 171, 204, 209, 211, 255, 278, 284, 305, 307, 311, 313, 314, 362, 398, 401, 424, 462, 475, 526, 549, 586, 636, 649, 680, 805, 876, 883, 891]}, "(0, ζ, 0)": {"ζ = 0": [0, 0, 0, 98, 122, 131, 132, 168, 170, 190, 230, 239, 239, 244, 269, 297, 306, 315, 341, 344, 388, 396, 430, 439, 452, 513, 517, 555, 558, 643, 687, 721, 769, 776, 912, 935], "ζ = 1/4*": [33, 46, 88, 97, 114, 134, 150, 154, 195, 211, 221, 232, 235, 249, 268, 298, 301, 315, 325, 368, 383, 399, 423, 434, 439, 507, 519, 545, 561, 643, 690, 717, 767, 777, 914, 930], "ζ = 1/2": [55, 71, 96, 100, 138, 144, 147, 163, 208, 208, 210, 220, 252, 254, 270, 293, 296, 314, 320, 379, 386, 404, 414, 427, 430, 490, 524, 540, 560, 642, 698, 709, 772, 773, 916, 923]}, "(0, 0, ζ)": {"ζ = 0": [0, 0, 0, 98, 129, 131, 132, 168, 170, 190, 230, 239, 244, 246, 269, 306, 315, 333, 341, 346, 363, 388, 428, 439, 462, 495, 517, 555, 643, 673, 685, 687, 776, 793, 884, 912], "ζ = 1/4*": [45, 47, 87, 96, 127, 130, 133, 173, 173, 192, 223, 225, 246, 248, 275, 293, 314, 326, 340, 360, 370, 387, 417, 423, 471, 487, 524, 551, 649, 672, 675, 691, 779, 788, 889, 907], "ζ = 1/2": [79, 79, 93, 93, 128, 128, 159, 159, 197, 197, 207, 207, 243, 243, 278, 278, 327, 327, 352, 352, 388, 388, 402, 402, 477, 477, 540, 540, 660, 660, 683, 683, 782, 782, 898, 898]}}, "density_of_states": {"bin_width_cm-1": 50, "percent_of_modes": [1, 7, 11, 9, 8, 10, 8, 8, 6, 5, 5, 3, 3, 5, 1, 3, 2, 4, 3]}, "mean_frequency_cm-1": 383, "mean_frequency_by_element_cm-1": {"Cu": 198, "W": 191, "O": 477}, "debye_temperature_of_the_mean_frequency_K": 734, "widest_gap_cm-1": 46, "branch_groups": [{"branches": 32, "range_cm-1": [0, 721], "kinetic_energy_percent": {"O": 63, "Cu": 19, "W": 18}}, {"branches": 4, "range_cm-1": [767, 935], "kinetic_energy_percent": {"O": 95}}], "zero_point_energy_meV_per_atom": 71.2, "vibrational_free_energy_meV_per_atom": {"50 K": 71, "100 K": 70, "200 K": 61, "298 K": 45, "600 K": -40, "1000 K": -206}, "vibrational_entropy_J_per_K_mol_atoms": {"50 K": 1.2, "100 K": 4.7, "200 K": 12.4, "298 K": 19.0, "600 K": 33.6, "1000 K": 45.7}, "isochoric_heat_capacity_J_per_K_mol_atoms": {"50 K": 2.8, "100 K": 7.6, "200 K": 14.6, "298 K": 18.5, "600 K": 22.8, "1000 K": 24.1}, "isochoric_specific_heat_at_298_K_J_per_g_K": 0.356, "mean_on_site_force_constant_N_per_m": {"Cu": 178, "W": 705, "O": 260}, "rms_displacement_along_one_axis_at_298_K_Å": {"Cu": 0.076, "W": 0.061, "O": 0.08}, "rms_displacement_along_one_axis_at_0_K_Å": {"Cu": 0.041, "W": 0.027, "O": 0.054}, "rms_displacement_by_axis_at_298_K_Å": {"Cu": {"a": 0.077, "b": 0.066, "c": 0.088}, "W": {"a": 0.067, "b": 0.057, "c": 0.059}, "O": {"a": 0.081, "b": 0.077, "c": 0.083}}}, "measured": ["Measured on CuWO4 (P-1): highest zone-centre phonon 905.9 cm⁻¹ (single crystal, Raman scattering).", "Measured on CuWO4 (P-1): highest zone-centre phonon 906 cm⁻¹ (single crystal, Raman scattering).", "Measured on CuWO4 (P-1): standard entropy 129 J/(mol K) (298 K).", "Measured on CuWO4 (P-1): standard entropy 129 J/(mol K), or 21.5 J/(K·mol of atoms) (298 K)."], "structure": {"cell": {"a": 4.684, "b": 5.508, "c": 5.075, "beta": 95.3}, "sites": [["Cu", "2e", 0, 0.1641, 0.25], ["W", "2f", 0.5, 0.6853, 0.25], ["O", "4g", 0.2495, 0.1089, 0.8691], ["O", "4g", 0.2804, 0.3924, 0.4205]], "relaxed_in": "r²SCAN", "starting_structure": "a calculated one from the Materials Project"}, "ground_state": {"method": "r²SCAN", "program": "dft", "energy_above_hull_meV_per_atom": 16, "magnetic_order": "antiferromagnetic"}, "notes_on_the_results": {"notes": ["The zone's boundary is listed only where a wave doubles the cell. The softest mode there has 73% of its kinetic energy on W and 17% on Cu, and moves the atoms mostly along a. W moves furthest.", "The forces are those of its calculated antiferromagnetic order at 0 K.", "The remaining notes are on the crystal's structure and ground state.", "Another structure of this formula, a measured one (COD 2101692) in space group P-1, lies 11 meV per atom below the crystal.", "Without a U, the gap in r²SCAN of a compound with moments on an open d shell can be several times too narrow."]}, "run_times": {"this_property": ["r²SCAN single point, 122 runs (spin-polarised): from 43 s (24 atoms, 256 k-points) to 7.7 min (96 atoms, 64 k-points) on 16 vCPUs (AMD EPYC), summing to 6.0 h.", "PBEsol+U single point, 4 runs (24 atoms, spin-polarised): from 10 s (20 k-points, light settings) to 26 s (36 k-points) on 4 vCPUs (AMD EPYC), summing to 66 s.", "PBEsol+U single point (24 atoms, 144 k-points, spin-polarised): 17 s on 16 vCPUs (AMD EPYC).", "PBEsol+U search for the lowest filling of the orbitals, 2 runs (24 atoms, 12 k-points, spin-polarised, light settings): 21 s to 1.7 min each on 4 vCPUs (AMD EPYC).", "PBEsol+U relaxation (24 atoms, 36 k-points, spin-polarised, 6 steps): 17 s on 16 vCPUs (AMD EPYC).", "PBEsol+U single point with band energies, 3 runs (24 atoms, 144 k-points, spin-polarised): from 18 s (bands at 17 k-points) to 32 s (bands at 109 k-points) on 16 vCPUs (AMD EPYC), summing to 72 s.", "PBEsol+U DFPT permittivity and Born charges with their ground state (24 atoms, 60 k-points, 320-point k-mesh for the field's response in a reduced basis, spin-polarised): 7.5 min on 16 vCPUs (AMD EPYC).", "phonopy, phonon spectrum and thermal properties from given force constants (12 atoms): 5 s on 4 vCPUs (AMD EPYC).", "phonopy, phonon density of states from given force constants (12 atoms): 3 s on 4 vCPUs (AMD EPYC).", "phonopy, phonon dispersion from given force constants (12 atoms): 2 s on 4 vCPUs (AMD EPYC).", "Together these used 98 vCPU-hours."]}}